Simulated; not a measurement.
{"formula": "CeBiNSe2", "space_group": "P4/nmm", "property": "band gap", "method": {"name": "HSE06, without phonons or spin–orbit coupling, but for the values that name the coupling", "program": "dft", "known_error": "In our three tests on gaps that end in an empty f level, HSE06 without spin–orbit coupling lay 0 to 1.1 eV above the measured optical gap."}, "notes": ["HSE06's band edges were sought on its k-mesh, at points where the ground state's bands lie at or near their edges, and where its own levels pointed to a narrower gap. So a place that symmetry doesn't fix is usually taken from those bands, and is only rough.", "The change that spin–orbit coupling makes to the gap is from HSE06 made self-consistent with it.", "Coordinates of k are in the reciprocal axes of the conventional cell.", "The remaining notes are on the crystal's structure and ground state.", "The ground state's two gaps alone don't show whether spin–orbit coupling has inverted the bands."], "caution": "Some of these results are doubtful; see the notes after them.", "structure": {"origin_choice": 2, "cell": {"a": 4.035, "c": 14.668}, "sites": [["Ce", "2c", 0.25, 0.25, 0.0755], ["Bi", "2c", 0.25, 0.25, 0.6372], ["N", "2a", 0.75, 0.25, 0], ["Se", "2c", 0.25, 0.25, 0.4002], ["Se", "2c", 0.25, 0.25, 0.8176]], "relaxed_in": "r²SCAN+rVV10", "starting_structure": "a calculated one, made by putting other elements into a structure from the Materials Project or the Crystallography Open Database and relaxing it with the learned potential PET-OMat"}, "values": {"band_gap_eV": 0.99, "gap_type": "indirect, but nearly direct", "valence_top_at": "near k = (0.47, 0, 0.5)", "conduction_bottom_at": "near k = (0.45, 0, 0)", "least_direct_gap_eV": 1.01, "least_direct_gap_at": "near k = (0.47, 0, 0)", "band_gap_with_spin_orbit_eV": 0.36, "gap_type_with_spin_orbit": "direct, or nearly so", "least_direct_gap_with_spin_orbit_eV": 0.36}, "ground_state": {"method": "r²SCAN+rVV10", "program": "dft", "energy_above_hull_meV_per_atom": 30, "band_gap_eV": 0.67, "band_gap_with_spin_orbit_eV": 0.18, "magnetic_order": "none"}, "notes_on_the_results": {"notes": ["At their nearest, the two edges' k-points lie 0.22 Å⁻¹ apart.", "In so narrow a gap the coupling may have inverted the bands, which this calculation doesn't check."]}, "run_times": {"this_property": ["HSE06 single point with band energies, 2 runs (10 atoms): 2.9 min (98 k-points, bands at 5 k-points) and 2.9 min (50 k-points, bands at 6 k-points) on 16 vCPUs (Intel Xeon).", "HSE06 single point, 2 runs (10 atoms): 37 s (50 k-points) and 76 s (98 k-points) on 16 vCPUs (Intel Xeon).", "HSE06+SOC single point with band energies, 5 runs (10 atoms, 50 k-points): from 4.0 min (bands at 5 k-points) to 14 min (bands at 10 k-points) on 32 vCPUs, summing to 32 min.", "Together these used 19 vCPU-hours."]}}